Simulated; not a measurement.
{"formula": "Sr2CaSn8", "space_group": "C2/m", "property": "relaxed structure and formation energy", "method": {"name": "r²SCAN", "program": "dft", "known_error": "On alloys and other crystals with few anions or none in our tests, it missed measured formation enthalpies by 0.05 eV per atom and volumes by 1.5% on average. Its competing phases and elements may have used any of our builds. Put on one zero, their energies agreed within 0.13 meV per atom in nine of ten, but about one magnetic run in fifty ended in another state."}, "notes": ["A learned potential took the relaxation's first steps, and DFT finished it. No distortion of lower symmetry was looked for, except any that an order of spins or orbitals brings, so the crystal may be unstable against one.", "The values with spin–orbit coupling rest on a further run, with no atom moved. All the others leave it out.", "The hull is built from a list of measured and predicted phases of these elements, in the same method. Most of those were relaxed by a learned potential and then loosely by DFT, which in a few left the potential's cell as it was.", "The states at the Fermi level are averaged over about 0.1 eV.", "A label such as Sn1 counts that element's sites, in the structure's order.", "The formation energy is relative to fcc Sr (ferromagnetic in r²SCAN, unlike the real metal; the moments lower that metal by about 8 meV per Sr atom), fcc Ca and grey Sn.", "Our list of phases has no other structure of this formula, so none was compared.", "r²SCAN puts grey tin, the reference for Sn, about 0.1 eV per atom too far below white tin, the metal (against the real difference in Mehl et al., arXiv:2010.07168). So a metal's formation energy can be about 0.1 eV too high for each Sn atom, as our fit to measured intermetallics also finds, with a wide scatter. That changes its energy above the hull only where elemental Sn is a competing phase."], "structure": {"cell": {"a": 17.251, "b": 6.391, "c": 6.312, "beta": 99.4}, "sites": [["Sr", "4i", 0.3282, 0, 0.1709], ["Ca", "2a", 0, 0, 0], ["Sn", "4i", 0.0869, 0, 0.5978], ["Sn", "4i", 0.4784, 0, 0.7512], ["Sn", "8j", 0.1694, 0.2556, 0.3173]], "relaxed_in": "r²SCAN", "before_relaxation": {"source": "a calculated one from the Alexandria database", "space_group": "C2/m", "cell": {"a": 17.443, "b": 6.378, "c": 6.307, "beta": 99.51}, "sites": [["Sr", "4i", 0.3296, 0, 0.1733], ["Ca", "2a", 0, 0, 0], ["Sn", "4i", 0.0871, 0, 0.6002], ["Sn", "4i", 0.4778, 0, 0.7493], ["Sn", "8j", 0.1708, 0.2531, 0.3148]]}}, "values": {"formation_energy_eV_per_atom": -0.362, "energy_above_hull_meV_per_atom": 117, "cohesive_energy_eV_per_atom": 3.25, "band_gap_eV": 0.0, "states_at_fermi_level_per_eV_per_atom": 0.32, "unenhanced_sommerfeld_coefficient_mJ_per_K2_per_mol_of_atoms": 0.75, "density_g_per_cm3": 5.64, "volume_Å3_per_atom": 31.21, "magnetic_order": "none", "formation_energy_with_spin_orbit_eV_per_atom": -0.363, "band_gap_with_spin_orbit_eV": 0.0, "states_at_fermi_level_with_spin_orbit_per_eV_per_atom": 0.32, "dimensions_of_bonding": 3, "is_polar": false, "nearest_neighbours_Å": {"Sn–Sn": 2.94, "Ca–Sn": 3.15, "Sr–Sn": 3.29}, "neighbours": {"Sr": "9 Sn at 3.29 to 3.71 Å [1 more Sn at 4.00 Å]", "Ca": "10 Sn (2 at 3.15, 4 at 3.55 and 4 at 3.65 Å, the nearest two 180° apart) [2 more Sn at 3.83 Å]", "Sn1": "3 Sn (2 at 2.94 and 1 at 3.05 Å), 1 Ca at 3.15 Å and 2 Sr at 3.71 Å", "Sn2": "4 Sn (2 at 2.96, 1 at 3.11 and 1 at 3.37 Å), 1 Sr at 3.29 Å and 2 Ca at 3.55 Å", "Sn3": "5 Sn at 2.94 to 3.31 Å, 3 Sr (1 at 3.44, 1 at 3.46 and 1 at 3.58 Å) and 1 Ca at 3.65 Å"}, "lowest_mixture_of_other_formulas": [{"formula": "SrSn2", "space_group": "P6_3mc", "share_of_atoms": 0.545, "formation_energy_eV_per_atom": -0.604, "structure_is_by_analogy": true}, {"formula": "CaSn2", "space_group": "R-3m", "share_of_atoms": 0.273, "formation_energy_eV_per_atom": -0.548, "structure_is_by_analogy": true}, {"formula": "Sn", "share_of_atoms": 0.182}], "energy_above_that_mixture_meV_per_atom": 117}, "notes_on_the_results": {"notes": ["No moments survive from a start with parallel spins."]}, "run_times": {"relaxation_and_ground_state": ["The learned potential PET-MAD, first guess at the structure, which DFT may not use (11 atoms): 13 s on 4 vCPUs (AMD EPYC).", "r²SCAN single point, 2 runs (11 atoms): 15 s (96 k-points, light settings) and 28 s (36 k-points, spin-polarised) on 4 vCPUs (Intel Xeon).", "r²SCAN single point, 2 runs (11 atoms): 13 s (96 k-points, spin-polarised, light settings) and 17 s (324 k-points) on 16 vCPUs (Intel Xeon).", "r²SCAN relaxation, 2 runs (11 atoms, 7 steps): 28 s (120 k-points) and 55 s (324 k-points) on 16 vCPUs (Intel Xeon).", "r²SCAN single point with band energies (11 atoms, 135 k-points, bands at 196 k-points): 26 s on 16 vCPUs (Intel Xeon).", "r²SCAN single point with density of states (11 atoms, 60 k-points, 480-point k-mesh for the density of states): 28 s on 16 vCPUs (Intel Xeon).", "r²SCAN+SOC single point with density of states (11 atoms, 60 k-points, 480-point k-mesh for the density of states): 36 s on 16 vCPUs (Intel Xeon).", "Together these used 58 vCPU-minutes."]}}